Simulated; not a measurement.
{"formula": "K2Li2ZrSe4", "space_group": "C2/m", "property": "relaxed structure and formation energy", "method": {"name": "r²SCAN", "program": "dft", "known_error": "On compounds other than oxides and halides in our tests, it missed measured formation enthalpies by 0.06 eV per atom and volumes by 1.6% on average. Its competing phases and elements may have used any of our builds. Put on one zero, their energies agreed within 0.13 meV per atom in nine of ten, but about one magnetic run in fifty ended in another state."}, "notes": ["A learned potential took the relaxation's first steps, and DFT finished it. No distortion of lower symmetry was looked for, except any that an order of spins or orbitals brings, so the crystal may be unstable against one.", "The hull is built from a list of measured and predicted phases of these elements, in the same method. Most of those were relaxed by a learned potential and then loosely by DFT, which in a few left the potential's cell as it was.", "In our tests the cohesive energies of 22 transition metals missed by 0.4 eV per atom on average, and a compound carries its elements' errors in proportion.", "A label such as Se1 counts that element's sites, in the structure's order.", "Our list of phases has no other structure of this formula, so none was compared.", "The gap in r²SCAN is typically 20 to 30% too narrow, by our tests."], "structure": {"cell": {"a": 15.013, "b": 4.057, "c": 7.707, "beta": 110.25}, "sites": [["K", "4i", 0.1377, 0, 0.561], ["Li", "4i", 0.3192, 0, 0.0153], ["Zr", "2a", 0, 0, 0], ["Se", "4i", 0.1911, 0, 0.1746], ["Se", "4i", 0.4862, 0, 0.231]], "relaxed_in": "r²SCAN", "before_relaxation": {"source": "a calculated one from the Alexandria database", "space_group": "C2/m", "cell": {"a": 15.109, "b": 4.078, "c": 7.771, "beta": 110.01}, "sites": [["K", "4i", 0.1383, 0, 0.5619], ["Li", "4i", 0.3198, 0, 0.0165], ["Zr", "2a", 0, 0, 0], ["Se", "4i", 0.1908, 0, 0.1744], ["Se", "4i", 0.4864, 0, 0.2309]]}}, "values": {"formation_energy_eV_per_atom": -1.542, "energy_above_hull_meV_per_atom": 0, "cohesive_energy_eV_per_atom": 3.84, "band_gap_eV": 1.22, "gap_is_direct": true, "least_direct_gap_eV": 1.22, "density_g_per_cm3": 3.76, "volume_Å3_per_atom": 24.47, "magnetic_order": "none", "dimensions_of_bonding": 3, "is_polar": false, "nearest_neighbours_Å": {"Li–Se": 2.47, "Zr–Se": 2.72, "K–Se": 3.34}, "neighbours": {"K": "7 Se at 3.34 to 3.49 Å", "Li": "4 Se (2 at 2.47, 1 at 2.48 and 1 at 2.61 Å) [LiSe₄ tetrahedron, angles 104 to 115°]", "Zr": "6 Se (2 at 2.72 and 4 at 2.75 Å) [ZrSe₆ octahedron, angles 85 to 95°]", "Se1": "3 Li (2 at 2.47 and 1 at 2.61 Å), 1 Zr at 2.72 Å and 3 K (1 at 3.34 and 2 at 3.35 Å)", "Se2": "1 Li at 2.48 Å, 2 Zr at 2.75 Å and 4 K (2 at 3.43 and 2 at 3.49 Å)"}, "shortest_distances_of_other_pairs_Å": {"Li–Li": 2.86, "Li–Zr": 3.42, "K–Li": 3.62, "K–K": 3.91}, "lowest_mixture_of_other_formulas": [{"formula": "K2ZrSe3", "space_group": "C2/m", "share_of_atoms": 0.667, "formation_energy_eV_per_atom": -1.591, "structure_is_by_analogy": true}, {"formula": "Li2Se", "space_group": "Fm-3m", "share_of_atoms": 0.333, "formation_energy_eV_per_atom": -1.429, "structure_is_from": "the Materials Project"}], "energy_above_that_mixture_meV_per_atom": -5}, "notes_on_the_results": {"notes": ["Through its 4 Se, Li shares edges with 2 Li and 2 Zr, and corners with 2 Li (Li–Se–Li 110°) and 1 Zr. Through its 6 Se, Zr shares edges with 4 Li and 2 Zr, and corners with 2 Li. That count leaves out K.", "The formation energy is relative to bcc K, bcc Li, ω-Zr (lower in r²SCAN than its usual form) and trigonal Se.", "The relaxed crystal is itself among the listed phases, one from Alexandria.", "No moments survive from a start with parallel spins.", "The band gap is direct, at Γ."]}, "run_times": {"relaxation_and_ground_state": ["The learned potential PET-MAD, first guess at the structure, which DFT may not use (9 atoms): 16 s on 4 vCPUs (AMD EPYC).", "r²SCAN single point, 2 runs (9 atoms): 11 s (48 k-points, spin-polarised) and 29 s (200 k-points) on 4 vCPUs.", "r²SCAN relaxation (9 atoms, 48 k-points, 4 steps): 23 s on 4 vCPUs (Intel Xeon).", "r²SCAN single point with band energies, 2 runs (9 atoms, 48 k-points): 19 s (bands at 17 k-points) and 34 s (bands at 88 k-points) on 4 vCPUs (Intel Xeon).", "Together these used 8.8 vCPU-minutes."]}}